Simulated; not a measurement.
{"formula": "Ac2Pd2Au", "space_group": "Cmmm", "property": "relaxed structure and formation energy", "method": {"name": "r²SCAN", "program": "dft", "known_error": "On alloys and other crystals with few anions or none in our tests, it missed measured formation enthalpies by 0.05 eV per atom and volumes by 1.5% on average."}, "notes": ["A learned potential took the relaxation's first steps, and DFT finished it. No distortion of lower symmetry was looked for, except any that an order of spins or orbitals brings, so the crystal may be unstable against one.", "The values with spin–orbit coupling rest on a further run, with no atom moved. All the others leave it out.", "The hull is built from a list of measured and predicted phases of these elements, in the same method. Most of those were relaxed by a learned potential and then loosely by DFT, which in a few left the potential's cell as it was.", "In our tests the cohesive energies of 22 transition metals missed by 0.4 eV per atom on average, and a compound carries its elements' errors in proportion.", "The states at the Fermi level are averaged over about 0.1 eV.", "The formation energy is relative to fcc Ac, fcc Pd (ferromagnetic in r²SCAN, unlike the real metal; the moments lower that metal by about 10 meV per Pd atom) and fcc Au.", "Our list of phases has no other structure of this formula, so none was compared.", "Actinium has no stable isotope, so this crystal is radioactive."], "structure": {"cell": {"a": 4.252, "b": 15.07, "c": 4.06}, "sites": [["Ac", "4i", 0, 0.1278, 0], ["Pd", "4j", 0, 0.3104, 0.5], ["Au", "2c", 0.5, 0, 0.5]], "relaxed_in": "r²SCAN", "before_relaxation": {"source": "a calculated one from the Alexandria database", "space_group": "Cmmm", "cell": {"a": 4.302, "b": 15.154, "c": 4.044}, "sites": [["Ac", "4i", 0, 0.1282, 0], ["Pd", "4j", 0, 0.3101, 0.5], ["Au", "2c", 0.5, 0, 0.5]]}}, "values": {"formation_energy_eV_per_atom": -0.877, "energy_above_hull_meV_per_atom": 2, "cohesive_energy_eV_per_atom": 4.61, "band_gap_eV": 0.0, "states_at_fermi_level_per_eV_per_atom": 0.6, "unenhanced_sommerfeld_coefficient_mJ_per_K2_per_mol_of_atoms": 1.41, "density_g_per_cm3": 11.03, "volume_Å3_per_atom": 26.02, "magnetic_order": "none", "formation_energy_with_spin_orbit_eV_per_atom": -0.882, "band_gap_with_spin_orbit_eV": 0.0, "states_at_fermi_level_with_spin_orbit_per_eV_per_atom": 0.62, "dimensions_of_bonding": 3, "is_polar": false, "nearest_neighbours_Å": {"Pd–Pd": 2.8, "Pd–Au": 2.86, "Ac–Pd": 3.08}, "neighbours": {"Ac": "6 Pd (4 at 3.08 and 2 at 3.42 Å), 4 Au at 3.51 Å and 3 Ac (1 at 3.85 and 2 at 4.06 Å)", "Pd": "2 Pd at 2.80 Å, 1 Au at 2.86 Å and 6 Ac (4 at 3.08 and 2 at 3.42 Å)", "Au": "2 Pd at 2.86 Å (180° apart) and 8 Ac at 3.51 Å"}, "lowest_mixture_of_other_formulas": [{"formula": "Ac2PdAu2", "space_group": "C2/m", "share_of_atoms": 0.467, "formation_energy_eV_per_atom": -0.912, "structure_is_from": "Alexandria"}, {"formula": "Ac3Pd5", "space_group": "P-62m", "share_of_atoms": 0.427, "formation_energy_eV_per_atom": -0.851, "structure_is_by_analogy": true}, {"formula": "Ac4Pd3Au", "space_group": "Pmm2", "share_of_atoms": 0.107, "formation_energy_eV_per_atom": -0.847, "structure_is_from": "Alexandria"}], "energy_above_that_mixture_meV_per_atom": 2}, "notes_on_the_results": {"notes": ["The relaxed crystal is itself among the listed phases, one from Alexandria.", "No lower state came from starting with parallel or opposed spins."]}, "run_times": {"relaxation_and_ground_state": ["The learned potential PET-MAD, first guess at the structure, which DFT may not use (5 atoms): 9 s on 4 vCPUs (Intel Xeon).", "r²SCAN single point, 10 runs: from 16 s (5 atoms, 288 k-points, light settings) to 1.8 min (5 atoms, 280 k-points, spin-polarised, light settings) on 4 vCPUs (Intel Xeon), summing to 8.3 min.", "r²SCAN single point, 2 runs (10 atoms, 144 k-points, spin-polarised, light settings): 31 to 59 s each on 16 vCPUs (Intel Xeon).", "r²SCAN relaxation (5 atoms, 320 k-points, 6 steps): 1.8 min on 4 vCPUs (Intel Xeon).", "r²SCAN single point with band energies (5 atoms, 336 k-points, bands at 302 k-points): 69 s on 4 vCPUs (Intel Xeon).", "r²SCAN single point with density of states (5 atoms, 189 k-points, 1,512-point k-mesh for the density of states): 24 s on 4 vCPUs (Intel Xeon).", "r²SCAN+SOC single point with density of states (5 atoms, 189 k-points, 1,512-point k-mesh for the density of states): 1.9 min on 16 vCPUs (Intel Xeon).", "Together these used 1.7 vCPU-hours."]}}